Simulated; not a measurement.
{"formula": "MgCoP", "space_group": "Pnma", "property": "plasma frequency and Fermi velocity", "method": {"name": "r²SCAN", "program": "The DFT code and BoltzTraP2 26.3.1", "known_error": "In our tests on 28 metals, its plasma frequencies missed the measured ones by 13% in the median and were mostly too high, most of all in the magnets Fe and FeSn, at 1.7 and 2.6 times the measured."}, "notes": ["BoltzTraP2 interpolated the bands from 371 irreducible k-points. The sums over the Fermi surface are at 300 K, without spin–orbit coupling. The plasma frequency is Drude's, unscreened. All electrons are taken to have one mean free path λ, which isn't calculated. Correlations that make electrons heavier are left out.", "These are the figures of the magnetic order that is given, and can change much with that order.", "The remaining notes are on the crystal's structure and ground state.", "r²SCAN puts the magnetic metals Cr, Fe and Co too low in energy beside many of their compounds, so one that has been made can seem unstable, most of all where that element is among its competing phases.", "r²SCAN can give a metal moments that are too large, or that the real one lacks, and can choose the wrong order."], "values": {"plasma_frequency_eV": 3.41, "rms_fermi_velocity_1e5_m_per_s": 3.73, "resistivity_times_mean_free_path_1e-16_ohm_m2": 16.8, "lowest_plasma_frequency_eV": 1.78, "highest_plasma_frequency_eV": 4.62, "resistivity_times_mean_free_path_along_best_axis_1e-16_ohm_m2": 9.07, "resistivity_times_mean_free_path_along_worst_axis_1e-16_ohm_m2": 55.8}, "structure": {"cell": {"a": 6.211, "b": 3.77, "c": 6.654}, "sites": [["Mg", "4c", 0.0074, 0.25, 0.1796], ["Co", "4c", 0.1477, 0.25, 0.5591], ["P", "4c", 0.2904, 0.25, 0.881]], "relaxed_in": "r²SCAN", "starting_structure": "a calculated one from the Open Quantum Materials Database"}, "ground_state": {"method": "r²SCAN", "program": "dft", "energy_above_hull_meV_per_atom": 53, "magnetic_order": "antiferromagnetic"}, "notes_on_the_results": {"notes": ["The plasma frequency is 4.62 eV along b, 3.21 along c and 1.78 along a, with a root mean square of 3.41. On their own k-mesh, these sums have 0.41 states per eV and atom at the Fermi level.", "The resistivity times λ is 9.07 × 10⁻¹⁶ Ω m² along b, 19.9 along c and 55.8 along a, with a harmonic mean of 16.8."]}, "run_times": {"this_property": ["r²SCAN single point with band energies, 3 runs (12 atoms, 600 k-points, spin-polarised): from 34 s (bands at 130 k-points) to 40 s (bands at 320 k-points) on 16 vCPUs (AMD EPYC), summing to 1.8 min.", "BoltzTraP2, band interpolation and Boltzmann transport, 2 runs (12 atoms, 12 bands): 3 s (130 irreducible k-points) and 4 s (371 irreducible k-points) on 4 vCPUs (AMD EPYC).", "Together these used 29 vCPU-minutes."]}}